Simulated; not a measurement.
{"formula": "ZnAl2", "space_group": "P-3m1", "property": "relaxed structure and formation energy", "method": {"name": "r²SCAN", "program": "dft", "known_error": "On alloys and other crystals with few anions or none in our tests, it missed measured formation enthalpies by 0.05 eV per atom and volumes by 1.5% on average. Its competing phases and elements may have used any of our builds. Put on one zero, their energies agreed within 0.13 meV per atom in nine of ten, but about one magnetic run in fifty ended in another state."}, "notes": ["A learned potential took the relaxation's first steps, and DFT finished it. No distortion of lower symmetry was looked for, except any that an order of spins or orbitals brings, so the crystal may be unstable against one.", "The hull is built from a list of measured and predicted phases of these elements, in the same method. Most of those were relaxed by a learned potential and then loosely by DFT, which in a few left the potential's cell as it was.", "The states at the Fermi level are averaged over about 0.1 eV.", "The formation energy is relative to hcp Zn and fcc Al.", "The relaxed crystal is itself among the listed phases, one from the Materials Project."], "values": {"formation_energy_eV_per_atom": 0.026, "energy_above_hull_meV_per_atom": 26, "cohesive_energy_eV_per_atom": 2.86, "band_gap_eV": 0.0, "states_at_fermi_level_per_eV_per_atom": 0.33, "unenhanced_sommerfeld_coefficient_mJ_per_K2_per_mol_of_atoms": 0.79, "density_g_per_cm3": 4.26, "volume_Å3_per_atom": 15.52, "magnetic_order": "none", "dimensions_of_bonding": 3, "is_polar": false, "nearest_neighbours_Å": {"Zn–Al": 2.77}, "neighbours": {"Zn": "6 Al at 2.77 Å and 6 Zn at 2.81 Å [cuboctahedron]", "Al": "3 Zn at 2.77 Å and 9 Al (6 at 2.81 and 3 at 2.82 Å) [cuboctahedron]"}, "lowest_mixture_of_other_formulas": [{"formula": "Al", "share_of_atoms": 0.667}, {"formula": "Zn", "share_of_atoms": 0.333}], "energy_above_that_mixture_meV_per_atom": 26}, "structure": {"cell": {"a": 2.815, "c": 6.787}, "sites": [["Zn", "1a", 0, 0, 0], ["Al", "2d", "1/3", "2/3", 0.3304]], "relaxed_in": "r²SCAN", "before_relaxation": {"source": "a calculated one from the Materials Project", "space_group": "P-3m1", "cell": {"a": 2.801, "c": 6.822}, "sites": [["Zn", "1a", 0, 0, 0], ["Al", "2d", "1/3", "2/3", 0.3315]]}}, "notes_on_the_results": {"notes": ["Another structure of this formula, one built by analogy with a form of MgAl₂, in space group I4_1/amd, lies 18 meV per atom above the crystal.", "No lower state came from starting with parallel spins."]}, "run_times": {"relaxation_and_ground_state": ["The learned potential PET-MAD, first guess at the structure, which DFT may not use (3 atoms): 13 s on 4 vCPUs (AMD EPYC).", "r²SCAN single point, 4 runs (3 atoms): from 2 s (882 k-points, light settings) to 5 s (243 k-points, spin-polarised) on 4 vCPUs, summing to 15 s.", "r²SCAN relaxation, 2 runs (3 atoms): 4 s (882 k-points, 5 steps) and 33 s (4,608 k-points, 7 steps) on 4 vCPUs (Intel Xeon).", "r²SCAN single point with band energies (3 atoms, 1,125 k-points, bands at 449 k-points): 4 s on 4 vCPUs (AMD EPYC 9R45).", "Together these used 4.6 vCPU-minutes."]}}